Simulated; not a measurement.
{"material": "Au₃Cu on AlGaAs₂(110)", "family": "metallic compounds on III–V and II–VI semiconductors", "design": {"semiconductor": "AlGaAs2", "face": "(110)", "contact": "Au3Cu"}, "name": "Au₃Cu on AlGaAs₂(110)", "semiconductor": "AlGaAs2", "semiconductor_face": "(110)", "contact": "Au3Cu", "contact_structure": "relaxed from COD 1510492", "contact_space_group": "Pm-3m", "spin": "none, so any magnetic order is left out", "terminating_element": null, "segregated_element": null, "method": "Periodic cells of alternating semiconductor and contact, each with two interfaces and its own orientation of the contact, which takes the strain. The learned potential PET-MAD chose each cell's endings and arrangement. Our DFT code then relaxed all but the semiconductor's middle in r²SCAN (PAW, 480 eV). A barrier joins r²SCAN's Fermi level to the bulk's HSE06 band edges through the electrostatic potential in that middle, with spin–orbit coupling in the valence edge. It and the interface energy are means of the cell's two interfaces. The interface energy is against the bulk semiconductor and the strained contact, whose strain energy is the learned potential's, at the chemical potentials given, which are in the middle of any range that is left free, and against the pure element for any added atoms. That with no reservoir has each cell at the potentials that favour it least, of those that the two crystals allow with the difference between the two mixed elements held as given. A relaxation has settled once its forces are under 0.12 eV/Å and the next step promises under 0.03 eV, or once they are under 0.35 eV/Å and two steps have gained under 0.03 eV.", "check_against_measurements": {"summary": "This method failed its comparison with measurements on such contacts. Against 47 published barriers of cleanly laid contacts on III–V crystals, nearly all pure metals and two on an antimony-covered face, it was 0.30 eV off (root mean square), and 0.19 eV too low on average. The difference between two contacts on one crystal was 0.22 eV off, which is worse than the 0.17 eV of predicting none, though the difference between two semiconductors under one metal did beat that. These compounds, the ordered alloys and interface energies are unchecked. So these values are this method's, and aren't known to be a real contact's.", "properties": {}}, "notes": ["arsenic's chemical potential is against its layers as r²SCAN relaxed them, which lie much further apart than in grey arsenic", "every interface is clean and at 0 K; the search lets the outer 3 to 4 Å of each crystal mix, which for a reactive metal can take up most or all of the contact, as that may be only 11 Å thick", "the search is short and can miss the lowest arrangement, and the barriers have no image lowering or band bending", "the k-mesh is shifted to leave out the zone's centre, so states at a band's very edge aren't sampled; a negative barrier means that the Fermi level lies in the band, and its size is rough", "VASP supplied the band edges' small steps from the k-mesh to the true extrema, and the spin–orbit shift", "the two mixed elements' chemical potentials differ as the energies of formation of AlAs and GaAs do, or as nearly as the contact allows", "AlGaAs₂ is an ordered crystal, which stands for the alloy with equal parts", "a parent compound's calculated gap is 0.2 to 0.4 eV too narrow, so this crystal's is probably narrower than the real alloy's"], "caution": "Some of these results are doubtful; see the notes after them.", "electron_barrier_eV": 1.17, "hole_barrier_eV": 0.57, "hse06_band_gap_eV": 1.74, "interface_energy_J_per_m2": 0.64, "interface_energy_with_no_reservoir_J_per_m2": 0.85, "values_are": "means over the cells", "cells_without_a_result": 0, "barrier_standard_error_eV": 0.08, "barrier_standard_error_is": "from the 0.14 eV by which such a contact's cells usually scatter", "chemical_potentials_against_the_elements_eV": {"Al": -0.79, "Ga": -0.45, "As": -0.45, "Au": -0.01, "Cu": -0.05}, "cells": [{"contact_face": "(110)", "contact_strains_percent": [0.1, -0.1], "area_angstrom2": 45.5, "formula": "Al14As26Au28Cu8Ga16", "electron_barrier_eV": 1.23, "hole_barrier_eV": 0.51, "interface_energy_J_per_m2": 0.52, "k_mesh": [4, 4, 1], "largest_force_eV_per_angstrom": 0.058, "relaxation_settled": true, "thickest_mixed_layer_angstrom": 0.0, "contact_atoms": 36, "contact_atoms_over_3.6_angstrom_from_the_semiconductors": 24, "structure_from_the_learned_potential": {"lattice_angstrom": [[4.015, 5.667, 0.0], [-4.015, 5.667, 0.0], [-0.015, -2.837, 41.093]], "species": ["Au", "Au", "Au", "Au", "Cu", "Cu", "Au", "Au", "Au", "Au", "Au", "Au", "Ga", "Ga", "Al", "Al", "As", "As", "As", "As", "Ga", "Ga", "Al", "Al", "As", "As", "Ga", "As", "Ga", "As", "Al", "Al", "As", "As", "Ga", "As", "Ga", "As", "Al", "Al", "As", "As", "Ga", "As", "Ga", "As", "Al", "Al", "As", "As", "Ga", "As", "Ga", "As", "As", "As", "Al", "Al", "Ga", "Ga", "As", "As", "As", "As", "Al", "Al", "Ga", "Ga", "Au", "Au", "Au", "Au", "Au", "Au", "Cu", "Cu", "Au", "Au", "Au", "Au", "Cu", "Cu", "Au", "Au", "Au", "Au", "Au", "Au", "Cu", "Cu", "Au", "Au"], "cartesian_positions_angstrom": [[2.011, 4.04, -17.783], [-2.003, 4.04, -17.783], [-2.002, 6.914, -17.578], [2.013, 6.914, -17.578], [0.003, 11.213, -16.378], [0.003, 5.548, -16.378], [0.005, 8.362, -16.172], [0.005, 2.694, -16.171], [2.01, 4.38, -14.983], [-2.004, 4.381, -14.983], [2.011, 7.239, -14.412], [-2.003, 7.239, -14.412], [0.002, 11.406, -13.83], [0.003, 5.739, -13.83], [2.012, 8.452, -12.215], [-2.002, 8.452, -12.215], [0.006, 4.213, -11.93], [0.005, 9.88, -11.93], [-2.003, 7.097, -10.1], [2.011, 7.096, -10.1], [0.004, 11.346, -9.974], [0.003, 5.679, -9.974], [-2.006, 8.485, -8.058], [2.009, 8.485, -8.058], [0.002, 9.898, -8.005], [0.001, 4.231, -8.004], [4.015, 5.667, -6.022], [-2.007, 7.089, -6.022], [0.0, 5.667, -6.022], [2.007, 7.089, -6.022], [2.007, 2.833, -4.015], [2.007, 8.5, -4.015], [0.0, 9.911, -4.015], [0.0, 4.245, -4.015], [4.015, 5.667, -2.007], [-2.007, 7.089, -2.007], [0.0, 5.667, -2.007], [2.007, 7.089, -2.007], [-2.007, 8.5, 0.0], [2.007, 8.5, 0.0], [0.0, 9.911, 0.0], [0.0, 4.245, 0.0], [4.015, 5.667, 2.007], [-2.007, 7.089, 2.007], [0.0, 5.667, 2.007], [2.007, 7.089, 2.007], [-2.007, 8.5, 4.015], [2.007, 8.5, 4.015], [0.0, 9.911, 4.015], [0.0, 4.245, 4.015], [4.015, 5.667, 6.022], [-2.007, 7.089, 6.022], [0.0, 5.667, 6.022], [2.007, 7.089, 6.022], [-0.004, 4.228, 8.003], [-0.004, 9.894, 8.003], [-2.011, 8.483, 8.057], [2.004, 8.483, 8.057], [-0.004, 5.675, 9.973], [-0.004, 11.342, 9.973], [2.004, 7.091, 10.098], [-2.011, 7.091, 10.098], [-0.008, 4.212, 11.933], [-0.008, 9.879, 11.933], [1.999, 8.45, 12.206], [-2.015, 8.45, 12.206], [-0.012, 5.752, 13.822], [-0.012, 11.419, 13.822], [-2.018, 7.249, 14.408], [1.996, 7.249, 14.408], [1.997, 4.392, 14.978], [-2.017, 4.393, 14.978], [-0.009, 2.701, 16.162], [-0.009, 8.368, 16.162], [-0.01, 5.556, 16.37], [-0.01, 11.221, 16.37], [-2.017, 6.92, 17.572], [1.998, 6.92, 17.572], [1.997, 4.045, 17.774], [-2.017, 4.045, 17.774], [-0.011, 8.365, 19.104], [-0.01, 2.698, 19.105], [-0.009, 11.223, 19.113], [-0.009, 5.557, 19.113], [1.997, 6.998, 20.488], [-2.017, 4.165, 20.598], [-2.018, 6.998, 20.488], [1.998, 4.164, 20.598], [-0.011, 5.528, 21.981], [-0.011, 11.194, 21.981], [-0.009, 8.386, 21.972], [-0.009, 2.72, 21.972]]}, "structure_relaxed_in_r2scan": {"lattice_angstrom": [[4.015, 5.667, 0.0], [-4.015, 5.667, 0.0], [-0.012, -2.845, 41.045]], "species": ["Au", "Au", "Au", "Au", "Cu", "Cu", "Au", "Au", "Au", "Au", "Au", "Au", "Ga", "Ga", "Al", "Al", "As", "As", "As", "As", "Ga", "Ga", "Al", "Al", "As", "As", "Ga", "As", "Ga", "As", "Al", "Al", "As", "As", "Ga", "As", "Ga", "As", "Al", "Al", "As", "As", "Ga", "As", "Ga", "As", "Al", "Al", "As", "As", "Ga", "As", "Ga", "As", "As", "As", "Al", "Al", "Ga", "Ga", "As", "As", "As", "As", "Al", "Al", "Ga", "Ga", "Au", "Au", "Au", "Au", "Au", "Au", "Cu", "Cu", "Au", "Au", "Au", "Au", "Cu", "Cu", "Au", "Au", "Au", "Au", "Au", "Au", "Cu", "Cu", "Au", "Au"], "cartesian_positions_angstrom": [[2.011, 4.042, -17.784], [-2.003, 4.042, -17.784], [-2.003, 6.903, -17.514], [2.012, 6.903, -17.514], [0.004, 11.207, -16.389], [0.004, 5.54, -16.388], [0.004, 8.376, -16.212], [0.004, 2.709, -16.212], [2.012, 4.358, -15.013], [-2.003, 4.358, -15.013], [2.011, 7.236, -14.393], [-2.004, 7.236, -14.393], [0.004, 11.318, -13.846], [0.004, 5.651, -13.846], [2.011, 8.465, -12.214], [-2.004, 8.465, -12.214], [0.004, 4.211, -11.9], [0.004, 9.878, -11.901], [-2.004, 7.107, -10.093], [2.011, 7.106, -10.094], [0.004, 11.358, -9.958], [0.004, 5.691, -9.958], [-2.005, 8.492, -8.054], [2.009, 8.491, -8.055], [0.002, 9.905, -8.0], [0.002, 4.238, -8.0], [4.015, 5.667, -6.022], [-2.007, 7.089, -6.022], [0.0, 5.667, -6.022], [2.007, 7.089, -6.022], [2.007, 2.833, -4.015], [2.007, 8.5, -4.015], [0.0, 9.911, -4.015], [0.0, 4.245, -4.015], [4.015, 5.667, -2.007], [-2.007, 7.089, -2.007], [0.0, 5.667, -2.007], [2.007, 7.089, -2.007], [-2.007, 8.5, 0.0], [2.007, 8.5, 0.0], [0.0, 9.911, 0.0], [0.0, 4.245, 0.0], [4.015, 5.667, 2.007], [-2.007, 7.089, 2.007], [0.0, 5.667, 2.007], [2.007, 7.089, 2.007], [-2.007, 8.5, 4.015], [2.007, 8.5, 4.015], [0.0, 9.911, 4.015], [0.0, 4.245, 4.015], [4.015, 5.667, 6.022], [-2.007, 7.089, 6.022], [0.0, 5.667, 6.022], [2.007, 7.089, 6.022], [-0.001, 4.241, 8.002], [-0.001, 9.908, 8.002], [-2.009, 8.492, 8.057], [2.006, 8.492, 8.056], [-0.002, 5.687, 9.966], [-0.002, 11.354, 9.966], [2.005, 7.106, 10.096], [-2.009, 7.105, 10.096], [-0.004, 4.209, 11.911], [-0.004, 9.875, 11.911], [2.003, 8.462, 12.22], [-2.011, 8.462, 12.22], [-0.006, 5.648, 13.858], [-0.006, 11.314, 13.858], [-2.013, 7.236, 14.402], [2.001, 7.236, 14.402], [2.001, 4.358, 15.026], [-2.014, 4.358, 15.027], [-0.007, 2.707, 16.222], [-0.007, 8.374, 16.222], [-0.007, 5.54, 16.401], [-0.007, 11.206, 16.401], [-2.014, 6.9, 17.528], [2.0, 6.9, 17.528], [2.0, 4.038, 17.797], [-2.014, 4.038, 17.797], [-0.008, 8.368, 19.104], [-0.007, 2.702, 19.104], [-0.007, 11.229, 19.12], [-0.007, 5.562, 19.12], [2.0, 7.01, 20.458], [-2.015, 4.177, 20.602], [-2.015, 7.01, 20.458], [2.0, 4.177, 20.602], [-0.008, 5.53, 21.958], [-0.008, 11.197, 21.958], [-0.008, 8.392, 21.94], [-0.008, 2.726, 21.94]]}}, {"contact_face": "(110)", "contact_strains_percent": [0.1, -0.1], "area_angstrom2": 68.3, "formula": "Al22As39Au42Cu12Ga19", "electron_barrier_eV": 1.09, "hole_barrier_eV": 0.65, "interface_energy_J_per_m2": 0.74, "k_mesh": [4, 4, 1], "largest_force_eV_per_angstrom": 0.042, "relaxation_settled": true, "thickest_mixed_layer_angstrom": 2.6, "contact_atoms": 54, "contact_atoms_over_3.6_angstrom_from_the_semiconductors": 29, "structure_from_the_learned_potential": {"lattice_angstrom": [[4.015, 5.667, 0.0], [-8.029, 5.667, 0.0], [2.079, -1.067, 39.871]], "species": ["Au", "Au", "Au", "Au", "Au", "Au", "Au", "Cu", "Cu", "Cu", "Au", "Au", "Au", "Au", "Au", "Au", "Au", "Au", "Al", "As", "Al", "Al", "As", "As", "As", "As", "As", "Ga", "Ga", "Ga", "Al", "Al", "Al", "As", "As", "As", "Ga", "As", "Ga", "As", "Ga", "As", "Al", "Al", "Al", "As", "As", "As", "Ga", "As", "Ga", "As", "Ga", "As", "Al", "Al", "Al", "As", "As", "As", "Ga", "As", "Ga", "As", "Ga", "As", "Al", "Al", "Al", "As", "As", "As", "Ga", "As", "Ga", "As", "Ga", "As", "As", "As", "As", "Al", "Al", "Al", "Ga", "Ga", "Ga", "As", "As", "As", "As", "As", "As", "Al", "Al", "Al", "Au", "Ga", "Au", "Au", "Au", "Au", "Au", "Au", "Au", "Au", "Cu", "Al", "Cu", "Cu", "Au", "Au", "Au", "Au", "Au", "Au", "Cu", "Cu", "Cu", "Au", "Au", "Au", "Au", "Au", "Au", "Au", "Au", "Au", "Cu", "Cu", "Cu", "Au", "Au", "Au"], "cartesian_positions_angstrom": [[1.111, 7.694, -16.904], [-2.813, 10.522, -16.78], [-1.54, 6.729, -16.799], [-0.132, 2.85, -16.757], [-4.161, 5.749, -16.709], [-5.46, 9.562, -16.678], [0.419, 5.249, -15.559], [-2.204, 4.29, -15.464], [3.185, 6.266, -15.445], [-3.426, 8.08, -15.309], [-0.86, 9.094, -15.277], [-6.081, 7.267, -15.279], [1.313, 7.597, -14.126], [-3.139, 10.483, -14.038], [-1.484, 6.635, -13.904], [-4.246, 5.97, -13.759], [-0.037, 2.522, -13.661], [2.063, 4.679, -13.425], [-5.717, 7.776, -12.564], [-0.279, 4.905, -12.338], [-1.935, 8.358, -12.17], [-1.942, 2.984, -11.995], [-4.04, 4.257, -11.953], [-4.053, 9.621, -11.862], [-6.058, 7.046, -10.162], [2.074, 7.13, -10.044], [-2.042, 7.111, -10.017], [0.012, 5.774, -10.014], [-4.013, 11.28, -9.997], [-4.033, 5.66, -9.946], [-6.038, 8.464, -8.099], [-2.009, 8.502, -8.018], [-1.982, 2.845, -8.019], [0.022, 4.258, -8.063], [-4.032, 9.876, -7.998], [-4.011, 4.223, -7.983], [-4.015, 5.667, -6.022], [-2.007, 7.089, -6.022], [4.015, 5.667, -6.022], [-6.022, 7.089, -6.022], [0.0, 5.667, -6.022], [-2.007, 1.422, -6.022], [-2.007, 8.5, -4.015], [2.007, 2.833, -4.015], [-2.007, 2.833, -4.015], [-4.015, 4.245, -4.015], [-4.015, 9.911, -4.015], [0.0, 4.245, -4.015], [-4.015, 5.667, -2.007], [-2.007, 7.089, -2.007], [4.015, 5.667, -2.007], [-6.022, 7.089, -2.007], [0.0, 5.667, -2.007], [-2.007, 1.422, -2.007], [-2.007, 8.5, 0.0], [-6.022, 8.5, 0.0], [-2.007, 2.833, 0.0], [-4.015, 4.245, 0.0], [-4.015, 9.911, 0.0], [0.0, 4.245, 0.0], [-4.015, 5.667, 2.007], [-2.007, 7.089, 2.007], [4.015, 5.667, 2.007], [-6.022, 7.089, 2.007], [0.0, 5.667, 2.007], [-2.007, 1.422, 2.007], [-2.007, 8.5, 4.015], [-6.022, 8.5, 4.015], [-2.007, 2.833, 4.015], [-4.015, 4.245, 4.015], [-4.015, 9.911, 4.015], [0.0, 4.245, 4.015], [-4.015, 5.667, 6.022], [-2.007, 7.089, 6.022], [4.015, 5.667, 6.022], [-6.022, 7.089, 6.022], [0.0, 5.667, 6.022], [-2.007, 1.422, 6.022], [-4.015, 9.874, 7.972], [-4.03, 4.213, 8.014], [0.006, 4.268, 8.05], [-6.034, 8.497, 8.031], [-1.998, 2.851, 8.034], [-2.014, 8.456, 8.081], [-4.045, 11.38, 9.875], [-4.04, 5.646, 10.004], [0.03, 5.705, 10.063], [-6.044, 7.058, 10.029], [2.029, 7.144, 10.066], [-2.023, 7.048, 10.141], [-4.069, 9.833, 11.729], [-4.036, 4.032, 11.95], [0.092, 4.375, 12.113], [-6.067, 8.412, 12.079], [-1.851, 2.84, 12.151], [-2.191, 8.357, 12.27], [-3.9, 6.134, 13.335], [-4.435, 10.824, 13.874], [0.779, 5.376, 14.388], [-1.171, 1.767, 14.318], [-6.196, 7.605, 14.43], [-4.757, 3.611, 14.496], [-1.967, 4.435, 14.61], [-3.457, 8.422, 14.596], [-1.424, 6.944, 15.91], [-6.812, 5.203, 15.919], [2.652, 4.203, 16.019], [0.036, 3.371, 16.026], [-4.102, 6.059, 16.039], [-2.959, 2.35, 16.092], [0.668, 5.585, 17.253], [-0.785, 1.142, 17.216], [-6.129, 7.582, 17.308], [-4.806, 3.767, 17.358], [-2.019, 4.643, 17.427], [-3.42, 8.453, 17.422], [-0.052, 3.315, 18.81], [-1.437, 7.038, 18.8], [-6.779, 5.203, 18.767], [2.638, 4.269, 18.798], [-2.826, 2.328, 18.84], [-4.117, 6.1, 18.811], [-0.736, 0.955, 20.135], [-6.103, 7.533, 20.214], [-2.118, 4.701, 20.276], [0.567, 5.647, 20.19], [-3.447, 8.452, 20.268], [-4.8, 3.756, 20.239], [-2.792, 2.364, 21.659], [-4.1, 6.119, 21.709], [2.581, 4.229, 21.592], [-0.058, 3.292, 21.63], [-1.445, 7.062, 21.68], [-6.807, 5.162, 21.632]]}, "structure_relaxed_in_r2scan": {"lattice_angstrom": [[4.015, 5.667, 0.0], [-8.029, 5.667, 0.0], [2.12, -1.074, 39.792]], "species": ["Au", "Au", "Au", "Au", "Au", "Au", "Au", "Cu", "Cu", "Cu", "Au", "Au", "Au", "Au", "Au", "Au", "Au", "Au", "Al", "As", "Al", "Al", "As", "As", "As", "As", "As", "Ga", "Ga", "Ga", "Al", "Al", "Al", "As", "As", "As", "Ga", "As", "Ga", "As", "Ga", "As", "Al", "Al", "Al", "As", "As", "As", "Ga", "As", "Ga", "As", "Ga", "As", "Al", "Al", "Al", "As", "As", "As", "Ga", "As", "Ga", "As", "Ga", "As", "Al", "Al", "Al", "As", "As", "As", "Ga", "As", "Ga", "As", "Ga", "As", "As", "As", "As", "Al", "Al", "Al", "Ga", "Ga", "Ga", "As", "As", "As", "As", "As", "As", "Al", "Al", "Al", "Au", "Ga", "Au", "Au", "Au", "Au", "Au", "Au", "Au", "Au", "Cu", "Al", "Cu", "Cu", "Au", "Au", "Au", "Au", "Au", "Au", "Cu", "Cu", "Cu", "Au", "Au", "Au", "Au", "Au", "Au", "Au", "Au", "Au", "Cu", "Cu", "Cu", "Au", "Au", "Au"], "cartesian_positions_angstrom": [[1.088, 7.705, -16.885], [-2.823, 10.499, -16.784], [-1.562, 6.734, -16.785], [-0.142, 2.841, -16.727], [-4.175, 5.728, -16.708], [-5.474, 9.58, -16.63], [0.388, 5.252, -15.55], [-2.223, 4.305, -15.432], [3.18, 6.244, -15.428], [-3.427, 8.059, -15.259], [-0.862, 9.083, -15.257], [-6.062, 7.243, -15.301], [1.317, 7.588, -14.128], [-3.115, 10.506, -14.035], [-1.498, 6.635, -13.884], [-4.267, 5.936, -13.745], [0.002, 2.447, -13.627], [2.035, 4.714, -13.385], [-5.68, 7.778, -12.578], [-0.305, 4.899, -12.353], [-1.934, 8.352, -12.146], [-1.948, 2.976, -12.01], [-4.046, 4.248, -11.919], [-4.042, 9.638, -11.876], [-6.047, 7.07, -10.158], [2.072, 7.134, -10.046], [-2.034, 7.099, -10.0], [0.025, 5.766, -10.026], [-4.006, 11.3, -10.012], [-4.038, 5.669, -9.942], [-6.033, 8.47, -8.096], [-2.013, 8.508, -8.017], [-1.98, 2.846, -8.023], [0.025, 4.265, -8.065], [-4.03, 9.897, -8.01], [-4.008, 4.227, -7.983], [-4.015, 5.667, -6.022], [-2.007, 7.089, -6.022], [4.015, 5.667, -6.022], [-6.022, 7.089, -6.022], [0.0, 5.667, -6.022], [-2.007, 1.422, -6.022], [-2.007, 8.5, -4.015], [2.007, 2.833, -4.015], [-2.007, 2.833, -4.015], [-4.015, 4.245, -4.015], [-4.015, 9.911, -4.015], [0.0, 4.245, -4.015], [-4.015, 5.667, -2.007], [-2.007, 7.089, -2.007], [4.015, 5.667, -2.007], [-6.022, 7.089, -2.007], [0.0, 5.667, -2.007], [-2.007, 1.422, -2.007], [-2.007, 8.5, 0.0], [-6.022, 8.5, 0.0], [-2.007, 2.833, 0.0], [-4.015, 4.245, 0.0], [-4.015, 9.911, 0.0], [0.0, 4.245, 0.0], [-4.015, 5.667, 2.007], [-2.007, 7.089, 2.007], [4.015, 5.667, 2.007], [-6.022, 7.089, 2.007], [0.0, 5.667, 2.007], [-2.007, 1.422, 2.007], [-2.007, 8.5, 4.015], [-6.022, 8.5, 4.015], [-2.007, 2.833, 4.015], [-4.015, 4.245, 4.015], [-4.015, 9.911, 4.015], [0.0, 4.245, 4.015], [-4.015, 5.667, 6.022], [-2.007, 7.089, 6.022], [4.015, 5.667, 6.022], [-6.022, 7.089, 6.022], [0.0, 5.667, 6.022], [-2.007, 1.422, 6.022], [-4.023, 9.888, 7.98], [-4.032, 4.221, 8.018], [0.006, 4.28, 8.054], [-6.039, 8.498, 8.037], [-1.997, 2.852, 8.041], [-2.024, 8.466, 8.076], [-4.055, 11.385, 9.892], [-4.06, 5.644, 10.012], [0.028, 5.724, 10.065], [-6.054, 7.068, 10.038], [2.025, 7.158, 10.08], [-2.042, 7.048, 10.121], [-4.093, 9.833, 11.748], [-4.084, 4.013, 11.951], [0.073, 4.383, 12.1], [-6.095, 8.427, 12.1], [-1.882, 2.878, 12.163], [-2.232, 8.336, 12.269], [-3.78, 6.128, 13.338], [-4.404, 10.86, 13.88], [0.769, 5.408, 14.367], [-1.217, 1.771, 14.316], [-6.203, 7.536, 14.411], [-4.741, 3.66, 14.512], [-1.951, 4.424, 14.673], [-3.446, 8.426, 14.611], [-1.425, 6.957, 15.925], [-6.83, 5.177, 15.954], [2.653, 4.171, 15.996], [0.092, 3.358, 15.982], [-4.074, 6.066, 16.064], [-2.976, 2.352, 16.112], [0.692, 5.574, 17.217], [-0.777, 1.152, 17.222], [-6.107, 7.553, 17.29], [-4.804, 3.783, 17.356], [-1.991, 4.66, 17.448], [-3.404, 8.444, 17.444], [-0.03, 3.319, 18.781], [-1.418, 7.041, 18.777], [-6.788, 5.206, 18.767], [2.639, 4.252, 18.8], [-2.818, 2.332, 18.823], [-4.115, 6.094, 18.803], [-0.729, 0.942, 20.108], [-6.098, 7.521, 20.192], [-2.114, 4.694, 20.251], [0.566, 5.656, 20.149], [-3.441, 8.44, 20.256], [-4.812, 3.746, 20.193], [-2.785, 2.35, 21.628], [-4.068, 6.116, 21.661], [2.587, 4.223, 21.561], [-0.039, 3.287, 21.581], [-1.438, 7.05, 21.641], [-6.794, 5.155, 21.609]]}}, {"contact_face": "(100)", "contact_strains_percent": [6.2, -0.1], "area_angstrom2": 68.3, "formula": "Al23As39Au44Cu12Ga19", "electron_barrier_eV": 1.19, "hole_barrier_eV": 0.55, "interface_energy_J_per_m2": 0.68, "k_mesh": [6, 2, 1], "largest_force_eV_per_angstrom": 0.068, "relaxation_settled": true, "thickest_mixed_layer_angstrom": 2.0, "contact_atoms": 56, "contact_atoms_over_3.6_angstrom_from_the_semiconductors": 32, "structure_from_the_learned_potential": {"lattice_angstrom": [[0.0, 5.667, 0.0], [-12.044, 0.0, 0.0], [-2.627, -0.24, 40.74]], "species": ["Cu", "Cu", "Cu", "Cu", "Au", "Au", "Au", "Au", "Al", "Au", "Au", "Ga", "Au", "Au", "Au", "Au", "Au", "Au", "Al", "Al", "Al", "As", "As", "As", "As", "As", "As", "Ga", "Ga", "Ga", "Al", "Al", "Al", "As", "As", "As", "Ga", "As", "Ga", "As", "Ga", "As", "Al", "Al", "Al", "As", "As", "As", "Ga", "As", "Ga", "As", "Ga", "As", "Al", "Al", "Al", "As", "As", "As", "Ga", "As", "Ga", "As", "Ga", "As", "Al", "Al", "Al", "As", "As", "As", "Ga", "As", "Ga", "As", "Ga", "As", "As", "As", "As", "Al", "Al", "Al", "Ga", "Ga", "Ga", "As", "As", "As", "As", "As", "As", "Al", "Al", "Al", "Al", "Au", "Au", "Au", "Au", "Au", "Au", "Au", "Au", "Au", "Au", "Cu", "Au", "Au", "Cu", "Cu", "Cu", "Au", "Au", "Au", "Au", "Au", "Au", "Au", "Au", "Cu", "Au", "Cu", "Au", "Cu", "Au", "Cu", "Au", "Au", "Au", "Au", "Au", "Au", "Au", "Au", "Au"], "cartesian_positions_angstrom": [[-3.608, 3.364, -16.679], [-9.334, 3.477, -16.673], [-0.179, 3.478, -16.671], [-6.501, 0.558, -16.633], [-9.2, 0.672, -16.555], [-6.506, 3.44, -16.518], [-0.168, 0.61, -16.467], [-3.748, 0.667, -16.463], [-2.002, 4.887, -15.318], [-1.799, 2.456, -14.853], [-10.816, 2.401, -14.623], [-10.362, 4.904, -14.778], [-4.843, 4.428, -14.557], [-8.094, 2.351, -14.377], [-5.457, 1.648, -14.372], [-7.781, 5.259, -14.39], [-0.276, 0.284, -13.603], [-3.093, 0.608, -13.327], [-6.036, 2.819, -12.213], [-10.01, 2.806, -12.184], [-2.026, 2.696, -12.163], [-8.017, 4.268, -12.058], [-3.977, 4.229, -11.969], [-0.027, 4.162, -11.897], [-6.016, 1.453, -10.114], [-10.047, 1.412, -10.121], [-1.999, 1.421, -10.02], [-8.018, 5.701, -10.041], [-4.026, 5.698, -9.97], [-0.011, 5.654, -9.952], [-10.024, 2.812, -8.071], [-6.031, 2.823, -8.058], [-2.007, 2.838, -8.025], [-8.029, 4.249, -8.044], [-4.025, 4.232, -8.007], [-12.03, 4.218, -7.981], [-8.029, 0.0, -6.022], [-10.037, 1.422, -6.022], [-4.015, 0.0, -6.022], [-6.022, 1.422, -6.022], [0.0, 0.0, -6.022], [-2.007, 1.422, -6.022], [-10.037, 2.833, -4.015], [-6.022, 2.833, -4.015], [-2.007, 2.833, -4.015], [-8.029, 4.245, -4.015], [-4.015, 4.245, -4.015], [0.0, 4.245, -4.015], [-8.029, 0.0, -2.007], [-10.037, 1.422, -2.007], [-4.015, 0.0, -2.007], [-6.022, 1.422, -2.007], [0.0, 0.0, -2.007], [-2.007, 1.422, -2.007], [-10.037, 2.833, 0.0], [-6.022, 2.833, 0.0], [-2.007, 2.833, 0.0], [-8.029, 4.245, 0.0], [-4.015, 4.245, 0.0], [0.0, 4.245, 0.0], [-8.029, 0.0, 2.007], [-10.037, 1.422, 2.007], [-4.015, 0.0, 2.007], [-6.022, 1.422, 2.007], [0.0, 0.0, 2.007], [-2.007, 1.422, 2.007], [-10.037, 2.833, 4.015], [-6.022, 2.833, 4.015], [-2.007, 2.833, 4.015], [-8.029, 4.245, 4.015], [-4.015, 4.245, 4.015], [0.0, 4.245, 4.015], [-8.029, 0.0, 6.022], [-10.037, 1.422, 6.022], [-4.015, 0.0, 6.022], [-6.022, 1.422, 6.022], [0.0, 0.0, 6.022], [-2.007, 1.422, 6.022], [-0.002, 4.219, 7.983], [-8.032, 4.245, 8.034], [-4.023, 4.244, 8.03], [-10.024, 2.826, 8.044], [-2.026, 2.832, 8.038], [-6.028, 2.824, 8.055], [-12.044, 5.697, 9.918], [-4.027, 5.681, 10.034], [-8.03, 5.67, 10.049], [-2.007, 1.427, 10.054], [-10.041, 1.43, 10.071], [-6.03, 1.404, 10.072], [-0.004, 4.269, 11.906], [-8.027, 4.222, 12.051], [-4.038, 4.219, 12.019], [-2.032, 2.826, 12.1], [-10.029, 2.819, 12.134], [-6.034, 2.75, 12.127], [0.019, 0.425, 13.547], [-4.679, 2.063, 14.297], [-7.38, 2.043, 14.288], [-7.502, 4.96, 14.418], [-4.569, 4.972, 14.372], [-1.868, 1.79, 14.37], [-10.198, 1.813, 14.429], [-10.352, 4.611, 14.849], [-1.743, 4.593, 14.689], [-0.1, 0.523, 16.34], [-5.979, 0.413, 16.451], [-5.997, 3.312, 16.428], [-8.755, 3.123, 16.482], [-3.23, 3.142, 16.463], [-0.1, 3.26, 16.405], [-8.824, 0.405, 16.543], [-3.157, 0.394, 16.506], [-10.564, 1.823, 18.235], [-7.414, 1.784, 18.49], [-7.447, 4.631, 18.445], [-4.509, 4.625, 18.469], [-4.534, 1.782, 18.492], [-1.558, 1.818, 18.345], [-1.559, 4.636, 18.337], [-10.549, 4.647, 18.214], [-9.094, 0.38, 20.199], [-9.091, 3.219, 20.195], [-5.949, 3.197, 20.464], [-5.958, 0.337, 20.434], [-2.997, 0.378, 20.38], [-3.023, 3.208, 20.388], [-0.017, 3.232, 20.206], [0.008, 0.39, 20.199], [-10.541, 1.817, 22.135], [-7.644, 1.769, 22.168], [-7.605, 4.59, 22.196], [-4.523, 4.597, 22.453], [-4.513, 1.79, 22.395], [-1.428, 1.816, 22.226], [-1.429, 4.623, 22.205], [-10.537, 4.633, 22.131]]}, "structure_relaxed_in_r2scan": {"lattice_angstrom": [[0.0, 5.667, 0.0], [-12.044, 0.0, 0.0], [-2.628, -0.243, 40.63]], "species": ["Cu", "Cu", "Cu", "Cu", "Au", "Au", "Au", "Au", "Al", "Au", "Au", "Ga", "Au", "Au", "Au", "Au", "Au", "Au", "Al", "Al", "Al", "As", "As", "As", "As", "As", "As", "Ga", "Ga", "Ga", "Al", "Al", "Al", "As", "As", "As", "Ga", "As", "Ga", "As", "Ga", "As", "Al", "Al", "Al", "As", "As", "As", "Ga", "As", "Ga", "As", "Ga", "As", "Al", "Al", "Al", "As", "As", "As", "Ga", "As", "Ga", "As", "Ga", "As", "Al", "Al", "Al", "As", "As", "As", "Ga", "As", "Ga", "As", "Ga", "As", "As", "As", "As", "Al", "Al", "Al", "Ga", "Ga", "Ga", "As", "As", "As", "As", "As", "As", "Al", "Al", "Al", "Al", "Au", "Au", "Au", "Au", "Au", "Au", "Au", "Au", "Au", "Au", "Cu", "Au", "Au", "Cu", "Cu", "Cu", "Au", "Au", "Au", "Au", "Au", "Au", "Au", "Au", "Cu", "Au", "Cu", "Au", "Cu", "Au", "Cu", "Au", "Au", "Au", "Au", "Au", "Au", "Au", "Au", "Au"], "cartesian_positions_angstrom": [[-3.68, 3.345, -16.589], [-9.293, 3.492, -16.654], [-0.178, 3.472, -16.673], [-6.492, 0.522, -16.606], [-9.166, 0.67, -16.536], [-6.549, 3.415, -16.49], [-0.164, 0.577, -16.452], [-3.765, 0.644, -16.451], [-2.016, 4.843, -15.347], [-1.77, 2.418, -14.859], [-10.799, 2.386, -14.649], [-10.403, 4.922, -14.783], [-4.961, 4.502, -14.535], [-8.104, 2.344, -14.262], [-5.467, 1.694, -14.4], [-7.815, 5.268, -14.346], [-0.318, 0.283, -13.561], [-3.122, 0.595, -13.343], [-6.006, 2.84, -12.206], [-9.993, 2.84, -12.186], [-2.017, 2.689, -12.197], [-7.995, 4.272, -12.026], [-3.953, 4.216, -11.952], [-0.023, 4.145, -11.867], [-6.004, 1.451, -10.124], [-10.04, 1.419, -10.135], [-1.999, 1.429, -10.028], [-8.011, 5.718, -10.02], [-4.014, 5.687, -9.984], [-0.008, 5.667, -9.955], [-10.023, 2.816, -8.072], [-6.023, 2.825, -8.062], [-2.004, 2.84, -8.026], [-8.025, 4.249, -8.044], [-4.021, 4.238, -8.008], [-12.027, 4.227, -7.987], [-8.029, 0.0, -6.022], [-10.037, 1.422, -6.022], [-4.015, 0.0, -6.022], [-6.022, 1.422, -6.022], [0.0, 0.0, -6.022], [-2.007, 1.422, -6.022], [-10.037, 2.833, -4.015], [-6.022, 2.833, -4.015], [-2.007, 2.833, -4.015], [-8.029, 4.245, -4.015], [-4.015, 4.245, -4.015], [0.0, 4.245, -4.015], [-8.029, 0.0, -2.007], [-10.037, 1.422, -2.007], [-4.015, 0.0, -2.007], [-6.022, 1.422, -2.007], [0.0, 0.0, -2.007], [-2.007, 1.422, -2.007], [-10.037, 2.833, 0.0], [-6.022, 2.833, 0.0], [-2.007, 2.833, 0.0], [-8.029, 4.245, 0.0], [-4.015, 4.245, 0.0], [0.0, 4.245, 0.0], [-8.029, 0.0, 2.007], [-10.037, 1.422, 2.007], [-4.015, 0.0, 2.007], [-6.022, 1.422, 2.007], [0.0, 0.0, 2.007], [-2.007, 1.422, 2.007], [-10.037, 2.833, 4.015], [-6.022, 2.833, 4.015], [-2.007, 2.833, 4.015], [-8.029, 4.245, 4.015], [-4.015, 4.245, 4.015], [0.0, 4.245, 4.015], [-8.029, 0.0, 6.022], [-10.037, 1.422, 6.022], [-4.015, 0.0, 6.022], [-6.022, 1.422, 6.022], [0.0, 0.0, 6.022], [-2.007, 1.422, 6.022], [0.002, 4.223, 7.985], [-8.028, 4.247, 8.039], [-4.023, 4.245, 8.036], [-10.02, 2.828, 8.054], [-2.024, 2.832, 8.045], [-6.027, 2.818, 8.068], [-12.038, 5.715, 9.908], [-4.018, 5.674, 10.046], [-8.038, 5.661, 10.061], [-2.009, 1.435, 10.072], [-10.033, 1.444, 10.099], [-6.03, 1.388, 10.089], [0.012, 4.294, 11.883], [-8.016, 4.183, 12.043], [-4.031, 4.177, 12.004], [-1.978, 2.832, 12.14], [-10.054, 2.822, 12.197], [-6.024, 2.727, 12.153], [0.021, 0.447, 13.524], [-4.681, 2.059, 14.337], [-7.375, 2.025, 14.316], [-7.518, 4.936, 14.4], [-4.56, 4.949, 14.346], [-1.875, 1.768, 14.394], [-10.195, 1.797, 14.497], [-10.367, 4.603, 14.843], [-1.74, 4.573, 14.624], [-0.155, 0.493, 16.346], [-5.97, 0.414, 16.426], [-5.984, 3.334, 16.41], [-8.735, 3.153, 16.485], [-3.205, 3.154, 16.456], [-0.146, 3.263, 16.417], [-8.796, 0.406, 16.543], [-3.162, 0.386, 16.478], [-10.587, 1.82, 18.196], [-7.401, 1.788, 18.47], [-7.419, 4.64, 18.428], [-4.497, 4.635, 18.437], [-4.526, 1.789, 18.468], [-1.578, 1.813, 18.374], [-1.574, 4.628, 18.347], [-10.565, 4.65, 18.156], [-9.086, 0.373, 20.141], [-9.108, 3.223, 20.124], [-5.946, 3.194, 20.417], [-5.933, 0.346, 20.405], [-3.028, 0.386, 20.38], [-3.056, 3.214, 20.39], [-0.004, 3.231, 20.16], [0.016, 0.38, 20.158], [-10.521, 1.816, 22.065], [-7.652, 1.768, 22.101], [-7.62, 4.578, 22.117], [-4.582, 4.586, 22.423], [-4.546, 1.792, 22.38], [-1.408, 1.814, 22.159], [-1.415, 4.626, 22.136], [-10.517, 4.639, 22.067]]}}], "notes_on_the_results": {"notes": ["in 2 of its 3 cells the two crystals have mixed, so the interface isn't abrupt: the barrier there is that of the mixed layer found, and not of the contact's own crystal and face, and the interface energy includes the heat of that reaction, as far as this thin cell and short search let it go", "the search could add or remove atoms at the chemical potentials given, as if from a reservoir, and the interface energy includes what that gained; had the two crystals been their only source, with pure elements left over or the alloy's proportions shifted, the same cells would give 0.85 J/m², or less if those elements reacted in turn"]}, "run_times": ["structure search with the learned potential PET-MAD, 3 runs (92 to 137 atoms): 571 to 1,021 s each on 16 vCPUs (AMD EPYC).", "r²SCAN relaxation in our DFT code, 3 runs (92 to 137 atoms): 109 to 275 s each on 16 vCPUs (AMD EPYC).", "r²SCAN single point in our DFT code (92 atoms): 308 s on 16 vCPUs (AMD EPYC).", "r²SCAN single point in our DFT code, 2 runs (134 to 137 atoms): 264 to 270 s each on 16 vCPUs (AMD EPYC)."]}